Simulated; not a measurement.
{"formula": "Li4Tb3SbS8", "space_group": "R-3m", "property": "refractive index and optical absorption", "method": {"name": "r²SCAN by independent particles, moved to HSE06's gap, without excitons, local fields, phonons or spin–orbit coupling", "program": "our DFT code", "known_error": "We have no test with 4f electrons held in the core, and in our tests on 54 other crystals with direct gaps over 1.2 eV, it missed the refractive index measured below the gap by 3% on average."}, "notes": ["If p, d or f levels of Sb form a band edge, spin–orbit coupling mixes them, which can brighten a weak or forbidden transition, though not one that parity forbids. The 4f electrons of Tb are held in the core, so every transition from or to them is missing, and the real crystal can absorb light below these onsets.", "The onsets share the error of HSE06's gap. In our tests on six semiconductors with 4f electrons in the core, HSE06's gap was narrower than the measured one, mostly an edge of absorption, by 0.35 eV on average and by up to 0.6.", "Coordinates of k are in the reciprocal axes of the conventional cell.", "The remaining notes are on the crystal's structure and ground state.", "Tb is calculated as trivalent, with its 4f electrons held in the core, so their moment and levels are left out. Its PAW file is pslibrary's, regenerated with an added f projector that was set by agreement with VASP.", "The gap in r²SCAN is typically 20 to 30% too narrow, by our tests.", "The ground state's values with spin–orbit coupling are our DFT code's without it, plus the changes that VASP finds in r²SCAN, since our DFT code can't add it with our PAW files that hold 4f electrons in the core."], "structure": {"cell": {"a": 7.845, "c": 18.529}, "sites": [["Li", "3a", 0, 0, 0], ["Li", "9e", 0.5, 0, 0], ["Tb", "9d", 0.5, 0, 0.5], ["Sb", "3b", 0, 0, 0.5], ["S", "6c", 0, 0, 0.2501], ["S", "18h", 0.1663, 0.8337, 0.5837]], "relaxed_in": "r²SCAN", "starting_structure": "a calculated one from the Alexandria database"}, "values": {"refractive_index_at_long_wavelengths": 2.56, "electronic_permittivity": 6.54, "refractive_index_at_589_nm": 2.76, "refractive_index_at_589_nm_by_polarisation": {"across c": 2.83, "along c": 2.62}, "birefringence_at_long_wavelengths": 0.153, "birefringence_at_589_nm": 0.213, "abbe_number": null, "onset_of_direct_absorption_at_1_per_μm_eV": 3.25, "onset_above_band_gap_eV": 1.0, "onset_of_direct_absorption_at_10_per_μm_eV": 3.32, "direct_absorption_at_589_nm_per_μm": 0, "efficiency_of_an_ideal_solar_cell_0.5_μm_thick_by_direct_absorption_percent": 2.3}, "ground_state": {"method": "r²SCAN", "program": "our DFT code", "energy_above_hull_meV_per_atom": 14, "magnetic_order_without_4f_moments": "none"}, "notes_on_the_results": {"notes": ["Every transition is moved up by 0.44 eV, which makes the least direct gap 2.74 eV, as in HSE06. The band gap in HSE06 is 2.25 eV, and without phonons nothing is absorbed between the two. The calculated cell is nearly 4 copies of a smaller one, whose bands it folds together, so the least direct gap here may be an indirect gap of that smaller cell.", "The transition across r²SCAN's least direct gap, at the zone-boundary point k = (0, 0.5, 1) in this cell's folded zone, is weak: its Kane energy 2|p|²/m is 0.05 eV, as a mean over polarisations (0.07 across c and 0.01 along c). The first transition at that point whose mean Kane energy is 1 eV or more lies 0.58 eV higher.", "Direct absorption that is under 1 per μm, but can still matter in a thick piece, begins at the least direct gap of 2.74 eV.", "The polarisations' onsets lie close together: their spread, from where one reaches 1 per μm to where all do, is 0.05 eV.", "Up to 10 eV, the mean ε₂, smoothed by 0.1 eV, has peaks of 7.3 at 3.6 eV, 10 at 4.9 eV and 8.8 at 7.0 eV.", "The mean index rises by 0.1928 from 656 to 486 nm, for an Abbe number of 9.1, which doesn't count, since the crystal absorbs at or near those wavelengths.", "Sunlight (AM1.5G) offers 9.7 mA/cm² above the band gap of 2.25 eV, of which a film 500 nm thick on a mirror, with no reflection at its front, absorbs 1.3 by direct transitions. With only the radiative loss of a perfect absorber with that gap, a film's efficiency would be 2.3%."]}, "run_times": {"this_property": ["Our DFT code, HSE06 single point with band energies (16 atoms, 3×3×3 k-mesh, bands at 3 k-points): 93 s on 16 vCPUs (Intel Xeon).", "Our DFT code, r²SCAN single point with independent-particle optics (16 atoms, 4×4×4 k-mesh, 132 bands, k·p interpolation between the k-points): 99 s on 4 vCPUs (Intel Xeon).", "Our DFT code, r²SCAN single point with independent-particle optics (16 atoms, 4×4×4 k-mesh, 1 k-point for the optics, 42 empty bands): 30 s on 4 vCPUs (Intel Xeon).", "Together these used 33 vCPU-minutes."]}}